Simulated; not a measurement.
{"formula": "Sc3Co3Zn8", "space_group": "Immm", "property": "electric field gradients and quadrupole couplings", "method": {"name": "r²SCAN", "program": "dft", "known_error": "In our tests on 74 crystals, none a known magnet or with a U, 83 quadrupole couplings lay typically 10% from the measured ones, but small ones can be far off, and in four salts with nearly degenerate d orbitals Fe's Mössbauer splittings were mostly 1.6 to 3 times too large."}, "notes": ["The gradients are for atoms at rest. Vzz is the tensor's principal value of largest size. A coupling is the size of eQVzz/h, for the isotope's tabulated quadrupole moment Q (Stone, IAEA, INDC(NDS)-0833, 2021). A site's number counts its element's sites in the structure's order.", "The gradients are those of the magnetic state, whose order, uneven filling of the orbitals or slight distortion can give a site a gradient or an asymmetry that the structure's symmetry forbids. Where it makes a site's atoms differ, the largest is given. An NQR line leaves out the hyperfine field of that order, which would split it.", "The remaining notes are on the crystal's structure and ground state.", "r²SCAN puts the magnetic metals Cr, Fe and Co too low in energy beside many of their compounds, so one that has been made can seem unstable, most of all where that element is among its competing phases.", "r²SCAN can give a metal moments that are too large, or that the real one lacks, and can choose the wrong order."], "values": {"sites": {"Sc1": {"Vzz_1e21_V_per_m2": -2.96, "asymmetry": 0.22, "Vzz_axis": "along c", "isotope": "45Sc", "quadrupole_coupling_size_MHz": 15.7, "highest_NQR_line_MHz": 3.36}, "Sc2": {"Vzz_1e21_V_per_m2": -3.4, "asymmetry": 0.31, "Vzz_axis": "along c", "isotope": "45Sc", "quadrupole_coupling_size_MHz": 18.1, "highest_NQR_line_MHz": 3.83}, "Co1": {"Vzz_1e21_V_per_m2": 1.3, "asymmetry": 0.39, "isotope": "59Co", "quadrupole_coupling_size_MHz": 13.2, "highest_NQR_line_MHz": 2.79}, "Co2": {"Vzz_1e21_V_per_m2": 1.79, "asymmetry": 0.29, "isotope": "59Co", "quadrupole_coupling_size_MHz": 18.2, "highest_NQR_line_MHz": 3.87}, "Zn1": {"Vzz_1e21_V_per_m2": 5.5, "asymmetry": 0.28, "isotope": "67Zn", "quadrupole_coupling_size_MHz": 16.2, "highest_NQR_line_MHz": 4.8}, "Zn2": {"Vzz_1e21_V_per_m2": 4.76, "asymmetry": 0.14, "isotope": "67Zn", "quadrupole_coupling_size_MHz": 14.0, "highest_NQR_line_MHz": 4.2}}}, "structure": {"cell": {"a": 4.166, "b": 8.805, "c": 11.585}, "sites": [["Sc", "2a", 0, 0, 0], ["Sc", "4i", 0, 0, 0.3], ["Co", "2d", 0.5, 0, 0.5], ["Co", "4h", 0, 0.1543, 0.5], ["Zn", "8l", 0, 0.2833, 0.1282], ["Zn", "8l", 0, 0.3607, 0.351]], "relaxed_in": "r²SCAN", "starting_structure": "a calculated one from the Alexandria database"}, "ground_state": {"method": "r²SCAN", "program": "dft", "energy_above_hull_meV_per_atom": 44, "magnetic_order": "ferromagnetic"}, "notes_on_the_results": {"notes": ["At Co1, Co2, Zn1 and Zn2, a coarser mesh of k-points may change the gradient by up to a quarter, or by 0.04 × 10²¹ V/m² where it is small."]}, "run_times": {"this_property": ["r²SCAN single point with electric field gradients, 2 runs (14 atoms, spin-polarised): 48 s (432 k-points) and 87 s (864 k-points) on 16 vCPUs (AMD EPYC)."]}}